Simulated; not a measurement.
{"material": "amorphous DyLaO₃ on GaN", "family": "amorphous insulators on GaN and silicon carbide", "design": {"channel": "GaN", "host": "La", "guest": "Dy", "share": 0.5, "nitrogen": 0}, "what": "band alignment of amorphous DyLaO₃ on GaN(0001)", "method": "The line-up is the mean of 10 stacks in r²SCAN, and the insulator's edges are the median of 6 vibrating cells in dielectric-dependent PBE0. All were quenched with the learned potential PET-MAD. The channel's edges are HSE06's, with spin–orbit coupling. The code is our DFT code, but for the channel's lattice and spin–orbit shift and the permittivity, which are VASP's. The interfaces are abrupt, with no interlayer. A stack has a gap if r²SCAN gives it over 0.3 eV at its one k-point. The others are averaged in, and the barriers are unsound if they are the majority. The optical permittivity is from r²SCAN in VASP.", "check_against_measurements": {"summary": "Barriers for holes were compared with 18 photoemission values from three groups, mostly of simple oxides on GaN. A change of insulator within one group's values was 0.63 eV off, against 1.03 eV for predicting no change, but among the metal oxides alone it was hardly better than predicting no change. Barriers for electrons failed the same check (1.6 eV off, no better than no change), and oxynitrides, the interface's own dipole and the other properties are unchecked.", "properties": {"barrier for holes": {"bar": "missed, with an error in a change of 0.63 eV, where 0.5 was allowed and predicting no change gives 1.03", "least_change_taken_as_resolved": "0.65 eV"}}, "failed": {"barrier for electrons": "an error in a change of 1.63 eV, against a bar of 0.50 and 1.60 for predicting no change"}}, "known_limit": "Against 12 measured cases on GaN and SiC, ten of this method's conduction edges were within about 0.8 eV, as often high as low. MgO's was about 3 eV too low, and that of an oxide of Al and Ti 1.5 eV too high. So a change in the barrier for electrons between insulators was no better than predicting none. Where our DFT code holds a lanthanide's 4f shell in the core, it uses pslibrary's PAW files with an added f projector. That projector was set by agreement with VASP, so a repeat in VASP isn't wholly independent.", "caveats": ["The learned potential treated Dy as Y. DFT has Dy with its 4f shell in the core, so the edges leave out any 4f levels.", "By our own rule, a cell is partly crystallised if its cations' strongest Bragg peak is over half a perfect crystal's. Glassy ones have 0.15 to 0.4 of it, and some lie between.", "The hybrid's gaps of these glasses can miss those of real films by about 2 eV either way. Silica's is 9.9 eV against a measured 8.9 (Afanas'ev and Stesmans, 2000), and MgO's barriers on GaN are 2.3 eV for holes and 0.1 for electrons, against a measured 1.2 and 2.8 (Supardan and colleagues, 2019)."], "against_photoemission": "This very pair wasn't compared. In the check's La₂O₃ on GaN, the barrier for holes is 0.97 eV below one group's measured value. This design may miss by another amount.", "percent_of_stacks_with_a_gap": 100.0, "channel_gap_ev": 3.154, "values": {"electron_barrier_ev": 1.639, "hole_barrier_ev": 0.487, "insulator_gap_ev": 5.28, "density_g_cm3": 6.925, "optical_permittivity": 3.981}, "standard_errors_of_sampling": {"electron_barrier_ev": 0.106, "hole_barrier_ev": 0.115, "insulator_gap_ev": 0.051, "density_g_cm3": 0.069, "optical_permittivity": 0.038}, "partly_crystallised_but_counted_with_the_rest": {"stacks": "3 of 10", "cells_of_the_glass": "0 of 6"}, "definitions": "The barrier for holes is the channel's valence edge less the insulator's, and that for electrons is the insulator's conduction edge less the channel's. By our own rule, the glass's valence edge passes over one filled level for every 20 anions, which in oxides usually puts it 0.2 to 0.7 eV under the highest, and with nitrogen can put it further. Its conduction edge passes over up to as many empty levels that are spread over fewer than ten atoms.", "run_times": ["r²SCAN and HSE06 on the channel's crystal in our DFT code (4 atoms): 11 s on 16 vCPUs (Intel Xeon).", "melt, quench and vibrations of the glass with PET-MAD, 6 runs (95 atoms): 1,650 to 1,878 s each on 4 vCPUs (AMD EPYC).", "r²SCAN relaxation of the glass in our DFT code, 6 runs (95 atoms): 185 to 616 s each on 16 vCPUs (AMD EPYC, Intel Xeon).", "levels of the glass in our DFT code, once with HSE06 and twice with dielectric-dependent PBE0, 6 runs (95 atoms): 263 to 731 s each on 16 vCPUs (AMD EPYC, Intel Xeon).", "melt and quench of the insulator on the channel with PET-MAD, 10 runs (277 atoms): 744 to 3,292 s each on 16 vCPUs (AMD EPYC, Intel Xeon).", "r²SCAN relaxation of the stack in our DFT code, 10 runs (367 atoms): 502 to 929 s each on 16 vCPUs (AMD EPYC, Intel Xeon)."]}